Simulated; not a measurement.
{"formula": "C15H12ClFN2O5", "space_group": "P-1", "property": "band gap", "method": {"name": "HSE06, without phonons or spin–orbit coupling, but for the values that name the coupling", "program": "dft", "known_error": ""}, "notes": ["Coordinates of k are in the reciprocal axes of the conventional cell."], "structure": {"cell": {"a": 7.9, "b": 8.639, "c": 10.501, "alpha": 87.68, "beta": 81.9, "gamma": 79.07}, "sites": [["C", "2i", 0.0087, 0.2479, 0.3536], ["C", "2i", 0.1014, 0.079, 0.3535], ["C", "2i", 0.2142, 0.5823, 0.518], ["C", "2i", 0.2332, 0.5359, 0.0083], ["C", "2i", 0.2222, 0.1255, 0.7543], ["C", "2i", 0.2715, 0.68, 0.96], ["C", "2i", 0.3006, 0.3999, 0.9371], ["C", "2i", 0.3523, 0.5746, 0.4064], ["C", "2i", 0.3753, 0.6883, 0.845], ["C", "2i", 0.3531, 0.0653, 0.6411], ["C", "2i", 0.4083, 0.7107, 0.3636], ["C", "2i", 0.406, 0.4054, 0.8174], ["C", "2i", 0.4113, 0.1267, 0.7556], ["C", "2i", 0.4449, 0.553, 0.7739], ["C", "2i", 0.4342, 0.4282, 0.3446], ["H", "2i", 0.0142, -0.0028, 0.3452], ["H", "2i", 0.0482, 0.7191, 0.7349], ["H", "2i", 0.0964, 0.3273, 0.3669], ["H", "2i", 0.1599, 0.051, 0.4416], ["H", "2i", 0.1387, 0.2375, 0.7398], ["H", "2i", 0.2046, 0.0627, 0.2716], ["H", "2i", 0.1644, 0.0442, 0.8203], ["H", "2i", 0.3591, 0.8192, 0.415], ["H", "2i", 0.4098, 0.7986, 0.8089], ["H", "2i", 0.3521, 0.1409, 0.5561], ["H", "2i", 0.3914, 0.9397, 0.6253], ["H", "2i", 0.4821, 0.0442, 0.8186], ["O", "2i", 0.1308, 0.7315, 0.5395], ["O", "2i", 0.1207, 0.2331, 0.0314], ["O", "2i", 0.1785, 0.4702, 0.5829], ["O", "2i", 0.3998, 0.1569, 0.0233], ["O", "2i", 0.4082, 0.2958, 0.3801], ["N", "2i", 0.2704, 0.2507, 0.0005], ["N", "2i", 0.472, 0.2762, 0.7393], ["Cl", "2i", 0.1165, 0.5316, 0.1575], ["F", "2i", 0.2114, 0.8087, 0.0301]], "relaxed_in": "r²SCAN+rVV10", "starting_structure": "a measured one from the Crystallography Open Database"}, "values": {"band_gap_eV": 3.09, "gap_type": "direct", "valence_top_at": "zone-boundary point k = (0, 0.5, 0.5)", "conduction_bottom_at": "zone-boundary point k = (0, 0.5, 0.5)", "least_direct_gap_eV": 3.09, "band_gap_with_spin_orbit_eV": 3.09}, "ground_state": {"method": "r²SCAN+rVV10", "program": "dft", "energy_above_hull_meV_per_atom": 399, "band_gap_eV": 2.14, "magnetic_order": "none"}, "notes_on_the_results": {"notes": ["The valence bands are as high at the zone-boundary point k = (0.5, 0, 0.5), to within 0.01 eV.", "Spin–orbit coupling doesn't change the gap in r²SCAN on this structure, and so is taken not to change HSE06's.", "The remaining notes are on the crystal's structure and ground state.", "Its volume ends 9% smaller than in the measured structure from which it began. The calculation leaves out thermal and zero-point expansion."]}, "run_times": {"this_property": ["HSE06 single point with band energies (72 atoms, 18 k-points, bands at 6 k-points): 26 s on 32 vCPUs (AMD EPYC).", "r²SCAN single point, 2 runs (72 atoms): 13 s (18 k-points) and 16 s (60 k-points) on 16 vCPUs.", "r²SCAN single point with band energies, 3 runs (72 atoms, 18 k-points): from 16 s (bands at 45 k-points) to 58 s (bands at 66 k-points) on 16 vCPUs, summing to 98 s.", "r²SCAN+SOC single point with band energies (72 atoms, 18 k-points, with a search for the band edges over many further k-points): 31 s on 16 vCPUs (AMD EPYC).", "Together these used 56 vCPU-minutes.", "Of these, the runs added for a study of the band edges with spin–orbit coupling (methods run: r²SCAN, r²SCAN+SOC) used 42 vCPU-minutes.", "A calculation may also rest on runs that weren't added for it."]}}